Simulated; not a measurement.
{"formula": "Li4FeSbTe2O12", "space_group": "P1", "property": "magnetic ground state among collinear orders", "method": {"name": "r²SCAN+U (U = 2.5 eV on Fe)", "program": "dft", "known_error": "On oxides and halides with a U in our tests, it told rightly whether a magnet has a net moment or is an antiferromagnet in 158 of 184, missed measured ordered moments by 0.3 μB on average, and gave an order to 10 of 11 that really have none. Its competing phases and elements may have used any of our builds. Put on one zero, their energies agreed within 0.13 meV per atom in nine of ten, but about one magnetic run in fifty ended in another state."}, "notes": ["The moments are spins alone, and a site's is that within a sphere whose radius is about 0.4 of its atom's shortest bond.", "A label such as O1 counts that element's sites, in the structure's order.", "The values with spin–orbit coupling rest on a further run, with no atom moved and the spins started along c. All the others leave it out.", "In our tests on oxides, the gap in r²SCAN with a U missed measured ones by 0.5 eV on average, and was about as often too wide as too narrow."], "caution": "Some of these results are doubtful; see the notes after them.", "structure": {"cell": {"a": 5.086, "b": 5.362, "c": 7.401, "alpha": 85.91, "beta": 89.95, "gamma": 89.9}, "sites": [["Li", "1a", 0, 0, 0], ["Li", "1a", 0.0059, 0.0192, 0.5403], ["Li", "1a", 0.5015, 0.463, 0.9932], ["Li", "1a", 0.5078, 0.4831, 0.5358], ["Fe", "1a", 0.0044, 0.4387, 0.736], ["Sb", "1a", 0.5036, 0.92, 0.236], ["Te", "1a", 0.0046, 0.4215, 0.2342], ["Te", "1a", 0.5028, 0.9237, 0.7331], ["O", "1a", 0.1291, 0.3975, 0.9949], ["O", "1a", 0.1772, 0.0971, 0.2961], ["O", "1a", 0.2055, 0.7378, 0.6609], ["O", "1a", 0.3132, 0.2195, 0.6669], ["O", "1a", 0.3261, 0.5911, 0.2958], ["O", "1a", 0.3705, 0.9033, 0.984], ["O", "1a", 0.6414, 0.9052, 0.4822], ["O", "1a", 0.6721, 0.6068, 0.7826], ["O", "1a", 0.7001, 0.2263, 0.1541], ["O", "1a", 0.8132, 0.0964, 0.7837], ["O", "1a", 0.8166, 0.7251, 0.1554], ["O", "1a", 0.8761, 0.4038, 0.4708]], "relaxed_in": "r²SCAN+U (U = 2.5 eV on Fe)", "starting_structure": "a calculated one from the Materials Project"}, "values": {"magnetic_order": "antiferromagnetic", "kind_of_order_is_decided_in_this_method": true, "net_moment_μB_per_formula_unit": 0.0, "site_moments_μB": {"Fe": [3.98, -3.98], "O1": [0.08, -0.08], "O3": [0.09, -0.09], "O4": [0.05, -0.05], "O8": [0.09, -0.09], "O10": [0.05, -0.05], "O12": [0.06, -0.06]}, "with_spin_orbit": {"sizes_of_spin_moments_μB": {"Fe": 3.98}}, "without_it_on_the_same_k_points": {"sizes_of_spin_moments_μB": {"Fe": 3.98}}, "list_of_orders": [{"order": "the ground state's order (spins opposed in all of the Fe–Fe pairs at 5.09 Å, all at 5.36 Å and none at 7.39 Å)", "energy_meV_per_magnetic_atom": -12.7}, {"order": "spins opposed in all of the Fe–Fe pairs at 5.09 Å, all at 5.36 Å and 1/3 at 7.39 Å", "energy_meV_per_magnetic_atom": -12.4}, {"order": "spins opposed in none of the Fe–Fe pairs at 5.09 Å, all at 5.36 Å and 2/3 at 7.39 Å", "energy_meV_per_magnetic_atom": -7.7}, {"order": "spins opposed in none of the Fe–Fe pairs at 5.09 Å, all at 5.36 Å and all at 7.39 Å", "energy_meV_per_magnetic_atom": -7.4}, {"order": "parallel spins", "energy_meV_per_magnetic_atom": 0}]}, "ground_state": {"method": "r²SCAN+U", "program": "dft", "energy_above_hull_meV_per_atom": 23}, "notes_on_the_results": {"notes": ["By their coarse meshes of k-points, the list's energies can be several meV off.", "Spins are opposed in all of the Fe–Fe pairs at 5.09 Å and in all at 5.36 Å. The spins form alternating (110) layers, 3.7 Å apart.", "This is the lowest state found from nine collinear starts. The list's distances and energies, per Fe, are from rougher runs with fewer k-points, on the structure relaxed from parallel spins. With the full k-points, and relaxed only where that promised a gain, this state lies 12.7 meV per Fe below parallel spins. Relaxing this order promised next to no gain, so its structure is the one to which the parallel start relaxed. The list leaves out further states, from −3.9 up."]}}